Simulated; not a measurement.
{"material": "amorphous SiO₂/largely crystalline HfO₂ with an oxide layer of 50% Ga and 50% Tc", "family": "dipole layers between amorphous silica and largely crystalline hafnia", "design": {"dopant": "Ga", "codopant": "Tc", "share": 50}, "added_cations_1e14_per_cm2": {"Ga": 3.63, "Tc": 3.63}, "method": "Learned potentials made this structure. NEP89 quenched the two films, and PET-MAD relaxed them, and then, with every mass set to 25 u, melted the middle of the stack at 5000 K, held it at 3200 K for 4.5 ps, cooled it to 1400 K in 9 ps and then to 100 K, and relaxed it. r²SCAN at 500 eV (PAW, Γ point, dipole correction) then relaxed it for up to 12 steps, towards 0.12 eV/Å. Atoms tagged 0 stayed where the potentials put them, and those tagged 2 moved as one body. The undoped stacks' and crystalline oxides' values were calculated beforehand in the DFT code, with the same PAW files. A threshold shift is the vacuum step of a blank, which is the same stack with a layer of HfO₂, less this stack's. In trials with Tc alone, no chain of bonds joined the silica to the hafnia in 8 of 11 cells. The shift of such a cell is that of two separate faces with the oxide between them, and not of a bonded gate stack.", "check_against_measurements": "This method missed its check: for six elements, differences between mean shifts were 0.32 V off, where 0.25 was allowed and predicting no change gives 0.44. That supports a large change's direction, and not its size. The other quantities are unchecked. No measured shift was compared for Ga. No measured shift was compared for Tc.", "limits": "There is no silicon channel, gate metal or fixed charge, and the layer was put at the interface by hand. The potentials have no explicit long-range electrostatics. PET-MAD's energies favour large dipoles more than r²SCAN's do, so it probably exaggerates differences between layers. The slab's free faces can set its gap. The melt's height is fixed by an assumed volume for each oxide, which the added thickness mostly repeats.", "note": "This is one small glass. Its step scatters from glass to glass by 0.6 to 1.2 V, depending on the layer, so only the mean of many is a prediction. A state's shares are as the DFT code divides it among the atoms, and another division would give other shares.", "zero_of_the_shifts": "The blank only adds HfO₂ to HfO₂, which should shift nothing, yet its vacuum step lies 0.26 ± 0.05 V from that of the stack with no layer, for an unknown cause. So the zero of these shifts is unsure by about that much, and those from the blank were mostly more negative than the measured ones. This layer's mean shift is negative from the blank and positive from the stack with no layer, so the calculation doesn't show which way it moves a threshold.", "threshold_shift_of_all_cells_V": {"mean": -0.066, "standard_error": 0.079, "cells": 108, "mean_from_the_stack_with_no_layer": 0.228}, "r2SCAN": {"vacuum_step_hafnia_less_silica_eV": -1.274, "slab_gap_eV": 2.012, "highest_filled_state_shares": {"O": 0.95, "Si": 0.03, "Hf": 0.0, "Tc": 0.01, "Ga": 0.01}, "lowest_empty_state_shares": {"O": 0.48, "Si": 0.0, "Hf": 0.02, "Tc": 0.49, "Ga": 0.01}, "threshold_shift_V": -0.095, "largest_force_left_eV_per_angstrom": 0.135, "dopants": {"Ga": {"effective_coordination_number": 3.79, "oxygen_bond_angstrom": 1.851, "share_of_its_oxygens_on_Si": 0.62, "share_of_its_oxygens_on_Hf": 0.06}, "Tc": {"effective_coordination_number": 4.07, "oxygen_bond_angstrom": 1.738, "share_of_its_oxygens_on_Si": 0.11, "share_of_its_oxygens_on_Hf": 0.39}}, "Si_O_Si_bridges": 42, "oxygens_on_one_Si": 12, "O_O_bonds": 0}, "structure_from_the_learned_potentials": {"cell_angstrom": [10.5, 10.5, 30.0], "elements": "O O Si O O O O Si Si O O Si O O O Si O O Si Si Si O O Si O O O Si O O Si Si O O O O O Si Si O O O Si Si O O Si O O Si O O O O O O O O O Si O Si Si O O O O Si Si O O Si Hf O O O Hf Hf O O O Hf O Hf O Hf Hf O O Hf Hf O O O O Hf O O O O Hf Hf O Hf Hf O O O O O O O O O Hf Hf Hf Hf O O O O O Hf O O Hf O O O O Hf O O O Hf Hf O O O Hf O O O O Tc Ga Ga O O Tc O O O O Ga O O O O O O Tc O O O O O O O Tc Ga", "tags": "1000101110101100011011011111001100111011010100010001010111100101000010001122121211112122222221222112121221121122111212221221111111121222112212211111111111111111111111111111", "positions_angstrom": [[9.841, 1.458, 11.031], [0.514, 7.755, 7.809], [7.578, 5.099, 5.847], [5.448, 2.96, 7.202], [1.268, 9.815, 15.033], [6.96, 9.418, 5.63], [8.515, 5.169, 11.649], [0.62, 2.422, 10.863], [2.668, 0.542, 9.295], [1.35, 4.02, 5.263], [1.92, 8.005, 11.474], [0.034, 3.964, 6.247], [1.49, 1.598, 9.708], [8.668, 6.865, 19.004], [3.249, 5.728, 5.493], [6.077, 6.374, 8.101], [7.47, 6.648, 5.274], [9.69, 6.138, 9.377], [9.474, 0.26, 10.002], [3.808, 7.034, 6.257], [5.312, 3.04, 10.835], [6.008, 1.625, 10.288], [5.039, 7.69, 5.428], [7.025, 5.442, 12.255], [0.316, 6.27, 11.617], [7.953, 10.43, 10.306], [5.882, 9.25, 10.045], [5.801, 7.769, 10.758], [6.71, 7.757, 7.534], [0.316, 5.029, 7.439], [6.536, 0.216, 9.619], [3.21, 9.076, 11.658], [4.504, 6.445, 7.631], [2.979, 3.756, 7.334], [1.377, 2.686, 12.227], [10.341, 9.423, 10.359], [0.044, 3.885, 10.349], [4.164, 3.02, 8.158], [9.793, 5.264, 10.74], [9.647, 7.569, 16.403], [4.05, 3.232, 5.01], [1.846, 6.171, 9.466], [5.555, 2.891, 5.595], [2.694, 10.356, 14.56], [9.461, 0.794, 8.441], [3.743, 1.508, 8.567], [9.966, 0.881, 6.912], [8.426, 1.922, 17.539], [0.534, 10.145, 6.599], [2.902, 4.169, 5.743], [2.411, 9.718, 8.338], [5.986, 6.555, 9.681], [6.595, 4.036, 5.083], [3.218, 10.298, 10.625], [0.008, 2.388, 6.635], [3.867, 6.758, 16.371], [6.681, 7.04, 11.932], [2.838, 5.344, 11.855], [4.342, 7.951, 11.458], [0.559, 6.25, 8.45], [9.084, 4.483, 5.682], [8.408, 7.291, 17.397], [1.488, 8.949, 7.253], [4.63, 3.759, 9.514], [8.576, 0.774, 6.102], [6.12, 1.372, 5.42], [6.996, 5.216, 7.383], [7.029, 0.372, 6.356], [1.906, 6.341, 11.093], [2.605, 8.134, 6.367], [6.599, 0.377, 7.98], [6.583, 7.89, 5.91], [1.806, 8.905, 19.666], [3.01, 9.027, 21.319], [6.539, 5.499, 24.982], [1.62, 0.251, 23.176], [4.453, 3.767, 20.866], [2.731, 8.998, 23.457], [3.044, 5.473, 21.354], [9.396, 3.749, 22.977], [3.742, 2.441, 16.984], [9.694, 7.198, 20.837], [7.508, 8.642, 17.563], [9.742, 3.693, 20.855], [4.096, 2.001, 24.946], [7.019, 2.085, 19.694], [0.144, 0.247, 24.563], [4.15, 0.251, 22.982], [9.345, 2.0, 24.937], [2.734, 2.0, 23.466], [7.98, 5.498, 23.454], [9.343, 5.503, 24.933], [6.54, 8.994, 24.982], [8.284, 1.937, 21.321], [1.287, 1.999, 24.99], [5.395, 0.245, 24.566], [4.147, 3.748, 22.982], [0.344, 8.989, 21.188], [0.646, 1.692, 17.65], [6.866, 3.746, 23.175], [4.524, 7.246, 20.881], [5.394, 7.245, 24.56], [6.089, 7.227, 19.48], [5.394, 3.746, 24.567], [7.982, 1.997, 23.459], [8.354, 3.748, 19.461], [0.291, 5.476, 21.204], [1.617, 3.748, 23.176], [0.311, 1.81, 20.755], [2.994, 2.051, 21.274], [9.394, 7.247, 22.97], [6.867, 0.247, 23.172], [5.197, 4.473, 15.973], [3.889, 9.476, 15.442], [1.78, 5.506, 19.745], [0.142, 3.748, 24.565], [6.857, 9.144, 19.471], [2.73, 5.5, 23.46], [1.286, 5.501, 24.984], [9.398, 0.252, 22.975], [5.58, 5.453, 21.101], [4.145, 7.246, 22.976], [6.539, 1.995, 24.986], [4.339, 0.31, 20.825], [5.551, 2.033, 21.146], [5.835, 0.415, 19.3], [9.657, 0.115, 20.882], [1.941, 8.473, 17.431], [4.969, 8.937, 17.838], [2.987, 1.388, 14.716], [1.453, 7.053, 15.062], [0.142, 7.248, 24.557], [2.825, 0.284, 19.378], [1.613, 7.249, 23.165], [4.097, 8.996, 24.932], [7.98, 8.997, 23.452], [1.894, 2.18, 19.472], [8.231, 8.934, 21.097], [6.864, 7.248, 23.164], [1.288, 8.995, 24.982], [7.051, 5.421, 19.611], [9.346, 8.999, 24.927], [4.095, 5.501, 24.937], [5.486, 2.118, 14.776], [6.37, 10.432, 15.957], [9.677, 0.752, 17.703], [6.454, 5.756, 15.489], [2.875, 3.622, 12.572], [6.203, 4.24, 11.506], [5.467, 9.092, 21.018], [5.444, 9.073, 16.208], [3.132, 3.927, 14.392], [1.667, 5.604, 17.508], [8.246, 5.591, 21.278], [3.112, 3.805, 19.354], [10.497, 8.498, 15.036], [0.107, 10.138, 18.995], [3.151, 7.22, 19.432], [0.664, 7.216, 19.447], [4.202, 2.619, 11.893], [7.478, 5.972, 17.012], [9.564, 10.321, 16.314], [2.219, 6.975, 16.618], [3.05, 9.702, 13.101], [7.003, 5.288, 13.851], [0.633, 3.833, 19.366], [8.361, 0.329, 19.263], [5.874, 3.74, 19.26], [6.08, 7.67, 15.332], [9.757, 8.433, 13.4], [4.248, 3.004, 15.464], [0.0, 8.385, 11.82]]}, "structure_after_r2SCAN": {"cell_angstrom": [10.5, 10.5, 30.0], "elements": "O O Si O O O O Si Si O O Si O O O Si O O Si Si Si O O Si O O O Si O O Si Si O O O O O Si Si O O O Si Si O O Si O O Si O O O O O O O O O Si O Si Si O O O O Si Si O O Si Hf O O O Hf Hf O O O Hf O Hf O Hf Hf O O Hf Hf O O O O Hf O O O O Hf Hf O Hf Hf O O O O O O O O O Hf Hf Hf Hf O O O O O Hf O O Hf O O O O Hf O O O Hf Hf O O O Hf O O O O Tc Ga Ga O O Tc O O O O Ga O O O O O O Tc O O O O O O O Tc Ga", "tags": "1000101110101100011011011111001100111011010100010001010111100101000010001122121211112122222221222112121221121122111212221221111111121222112212211111111111111111111111111111", "positions_angstrom": [[9.91, 1.476, 11.049], [0.514, 7.755, 7.809], [7.578, 5.099, 5.847], [5.448, 2.96, 7.202], [1.794, 9.714, 15.196], [6.96, 9.418, 5.63], [8.715, 5.096, 11.781], [0.721, 2.403, 10.913], [2.73, 0.507, 9.296], [1.35, 4.02, 5.263], [2.138, 7.967, 11.282], [0.034, 3.964, 6.247], [1.558, 1.528, 9.784], [9.18, 6.789, 18.558], [3.249, 5.728, 5.493], [6.077, 6.374, 8.101], [7.47, 6.648, 5.274], [9.739, 6.118, 9.439], [9.547, 0.287, 10.001], [3.808, 7.034, 6.257], [5.426, 3.024, 10.778], [6.078, 1.597, 10.244], [5.039, 7.69, 5.428], [7.157, 5.37, 12.175], [0.482, 6.283, 11.599], [8.034, 10.436, 10.326], [6.023, 9.195, 10.013], [5.96, 7.74, 10.759], [6.71, 7.757, 7.534], [0.316, 5.029, 7.439], [6.622, 0.188, 9.609], [3.391, 9.045, 11.586], [4.504, 6.445, 7.631], [2.979, 3.756, 7.334], [1.513, 2.676, 12.258], [10.467, 9.467, 10.264], [0.194, 3.877, 10.381], [4.164, 3.02, 8.158], [9.931, 5.241, 10.796], [10.075, 7.369, 16.023], [4.05, 3.232, 5.01], [1.894, 6.119, 9.394], [5.555, 2.891, 5.595], [3.07, 10.339, 14.466], [9.461, 0.794, 8.441], [3.743, 1.508, 8.567], [9.966, 0.881, 6.912], [8.907, 1.788, 17.151], [0.534, 10.145, 6.599], [2.902, 4.169, 5.743], [2.411, 9.718, 8.338], [5.965, 6.527, 9.677], [6.595, 4.036, 5.083], [3.44, 10.243, 10.532], [0.008, 2.388, 6.635], [4.564, 6.575, 15.51], [6.94, 6.988, 11.827], [2.981, 5.303, 11.783], [4.584, 7.974, 11.597], [0.559, 6.25, 8.45], [9.084, 4.483, 5.682], [8.811, 7.172, 16.981], [1.488, 8.949, 7.253], [4.636, 3.739, 9.516], [8.576, 0.774, 6.102], [6.12, 1.372, 5.42], [6.996, 5.216, 7.383], [7.029, 0.372, 6.356], [2.049, 6.292, 11.01], [2.605, 8.134, 6.367], [6.599, 0.377, 7.98], [6.583, 7.89, 5.91], [2.418, 8.75, 19.145], [3.604, 8.892, 20.812], [7.147, 5.377, 24.482], [2.228, 0.129, 22.676], [5.059, 3.643, 20.386], [3.339, 8.876, 22.958], [3.641, 5.367, 20.873], [10.005, 3.627, 22.477], [3.871, 2.193, 16.926], [10.294, 7.058, 20.338], [7.975, 8.564, 17.134], [10.366, 3.54, 20.334], [4.704, 1.879, 24.446], [7.615, 1.966, 19.216], [0.752, 0.126, 24.063], [4.758, 0.13, 22.482], [9.953, 1.878, 24.437], [3.342, 1.879, 22.967], [8.589, 5.376, 22.954], [9.952, 5.382, 24.433], [7.148, 8.872, 24.482], [8.91, 1.827, 20.828], [1.896, 1.877, 24.49], [6.003, 0.123, 24.067], [4.755, 3.626, 22.483], [0.964, 8.862, 20.657], [1.109, 1.565, 17.111], [7.474, 3.624, 22.675], [5.107, 7.126, 20.413], [6.002, 7.124, 24.06], [6.646, 7.13, 19.044], [6.003, 3.625, 24.068], [8.59, 1.876, 22.96], [8.959, 3.652, 18.981], [0.896, 5.343, 20.688], [2.225, 3.627, 22.676], [0.91, 1.645, 20.112], [3.59, 1.942, 20.711], [10.002, 7.126, 22.471], [7.475, 0.125, 22.672], [5.442, 4.223, 16.022], [4.506, 9.586, 15.012], [2.389, 5.39, 19.248], [0.75, 3.627, 24.065], [7.438, 9.024, 19.092], [3.339, 5.378, 22.96], [1.894, 5.379, 24.484], [10.006, 0.13, 22.475], [6.178, 5.329, 20.633], [4.753, 7.124, 22.476], [7.147, 1.873, 24.486], [4.905, 0.197, 20.323], [6.153, 1.906, 20.674], [6.411, 0.291, 18.835], [10.292, -0.011, 20.399], [2.721, 8.165, 16.921], [5.456, 8.832, 17.399], [3.214, 1.408, 14.546], [1.91, 6.943, 14.619], [0.75, 7.126, 24.057], [3.362, 0.122, 18.876], [2.222, 7.127, 22.665], [4.705, 8.874, 24.432], [8.589, 8.875, 22.952], [2.562, 2.103, 18.817], [8.843, 8.811, 20.652], [7.473, 7.126, 22.665], [1.896, 8.873, 24.482], [7.618, 5.305, 19.142], [9.954, 8.877, 24.428], [4.703, 5.379, 24.438], [5.689, 1.975, 14.736], [6.99, 10.491, 15.712], [10.172, 0.609, 17.243], [6.466, 5.737, 15.371], [3.03, 3.598, 12.575], [6.423, 4.207, 11.295], [6.055, 8.992, 20.589], [6.046, 9.123, 15.832], [3.421, 3.923, 14.379], [2.429, 5.419, 16.956], [8.85, 5.486, 20.792], [3.742, 3.766, 18.874], [10.884, 8.585, 14.915], [0.611, 9.918, 18.392], [3.742, 7.086, 18.966], [1.236, 7.074, 18.898], [4.397, 2.64, 11.926], [7.761, 5.898, 16.716], [9.882, 10.196, 15.842], [2.916, 6.75, 15.991], [3.035, 9.716, 12.964], [6.868, 5.158, 13.727], [1.257, 3.714, 18.832], [8.939, 0.19, 18.83], [6.472, 3.608, 18.788], [6.688, 7.75, 14.95], [10.16, 8.648, 13.284], [4.45, 2.849, 15.42], [0.248, 8.41, 11.679]]}, "run_times": ["melt and quench of 2 cells with the learned potential PET-MAD, 64 runs (172 atoms): 3,094 to 6,171 s each on 4 vCPUs (AMD EPYC, Intel Xeon).", "r²SCAN relaxation, 128 runs (172 atoms): 133 to 1,219 s each on 16 vCPUs (AMD EPYC, Intel Xeon).", "HSE06 single point, 4 runs (172 atoms): 680 to 1,584 s each on 16 vCPUs (AMD EPYC, Intel Xeon)."]}